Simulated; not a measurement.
{"formula": "Ti2ON2", "space_group": "P1", "property": "electric field gradients and quadrupole couplings", "method": {"name": "r²SCAN", "program": "dft", "known_error": "In our tests on 74 crystals, 83 quadrupole couplings of various elements lay typically 10% from the measured ones, and within 25% four times in five, though small ones can be far off."}, "notes": ["The gradients are for atoms at rest. Vzz is the tensor's principal value of largest size. A coupling is the size of eQVzz/h, for the isotope's tabulated quadrupole moment Q (Stone, IAEA, INDC(NDS)-0833, 2021). A site's number counts its element's sites in the structure's order.", "The remaining notes are on the crystal's structure and ground state.", "The gap in r²SCAN is typically 20 to 30% too narrow, by our tests."], "caution": "Some of these results are doubtful; see the notes after them.", "values": {"sites": {"Ti1": {"Vzz_1e21_V_per_m2": -5.59, "asymmetry": 0.71, "isotope": "49Ti", "quadrupole_coupling_size_MHz": 33.4, "highest_NQR_line_MHz": 6.77}, "Ti2": {"Vzz_1e21_V_per_m2": -3.88, "asymmetry": 0.35, "isotope": "49Ti", "quadrupole_coupling_size_MHz": 23.2, "highest_NQR_line_MHz": 4.9}, "Ti3": {"Vzz_1e21_V_per_m2": -4.04, "asymmetry": 0.97, "isotope": "49Ti", "quadrupole_coupling_size_MHz": 24.1, "highest_NQR_line_MHz": 4.65}, "Ti4": {"Vzz_1e21_V_per_m2": -3.52, "asymmetry": 0.89, "isotope": "49Ti", "quadrupole_coupling_size_MHz": 21.0, "highest_NQR_line_MHz": 4.13}, "Ti5": {"Vzz_1e21_V_per_m2": 4.47, "asymmetry": 0.3, "isotope": "49Ti", "quadrupole_coupling_size_MHz": 26.7, "highest_NQR_line_MHz": 5.67}, "Ti6": {"Vzz_1e21_V_per_m2": 4.73, "asymmetry": 0.01, "isotope": "49Ti", "quadrupole_coupling_size_MHz": 28.3, "highest_NQR_line_MHz": 6.06}, "Ti7": {"Vzz_1e21_V_per_m2": 6.11, "asymmetry": 0.74, "isotope": "49Ti", "quadrupole_coupling_size_MHz": 36.5, "highest_NQR_line_MHz": 7.36}, "Ti8": {"Vzz_1e21_V_per_m2": -2.31, "asymmetry": 0.49, "isotope": "49Ti", "quadrupole_coupling_size_MHz": 13.8, "highest_NQR_line_MHz": 2.88}, "Ti9": {"Vzz_1e21_V_per_m2": -4.72, "asymmetry": 0.24, "isotope": "49Ti", "quadrupole_coupling_size_MHz": 28.2, "highest_NQR_line_MHz": 6.0}, "Ti10": {"Vzz_1e21_V_per_m2": -5.02, "asymmetry": 0.93, "isotope": "49Ti", "quadrupole_coupling_size_MHz": 30.0, "highest_NQR_line_MHz": 5.83}, "Ti11": {"Vzz_1e21_V_per_m2": -2.55, "asymmetry": 0.45, "isotope": "49Ti", "quadrupole_coupling_size_MHz": 15.2, "highest_NQR_line_MHz": 3.19}, "Ti12": {"Vzz_1e21_V_per_m2": -5.68, "asymmetry": 1.0, "isotope": "49Ti", "quadrupole_coupling_size_MHz": 33.9, "highest_NQR_line_MHz": 6.49}, "Ti13": {"Vzz_1e21_V_per_m2": 5.93, "asymmetry": 0.23, "isotope": "49Ti", "quadrupole_coupling_size_MHz": 35.4, "highest_NQR_line_MHz": 7.55}, "Ti14": {"Vzz_1e21_V_per_m2": 4.14, "asymmetry": 0.3, "isotope": "49Ti", "quadrupole_coupling_size_MHz": 24.7, "highest_NQR_line_MHz": 5.25}, "Ti15": {"Vzz_1e21_V_per_m2": 5.36, "asymmetry": 0.58, "isotope": "49Ti", "quadrupole_coupling_size_MHz": 32.0, "highest_NQR_line_MHz": 6.62}, "Ti16": {"Vzz_1e21_V_per_m2": -3.6, "asymmetry": 0.55, "isotope": "49Ti", "quadrupole_coupling_size_MHz": 21.5, "highest_NQR_line_MHz": 4.47}, "O1": {"Vzz_1e21_V_per_m2": 1.63, "asymmetry": 0.8, "isotope": "17O", "quadrupole_coupling_size_MHz": 1.01, "highest_NQR_line_MHz": 0.275}, "O2": {"Vzz_1e21_V_per_m2": -2.02, "asymmetry": 0.9, "isotope": "17O", "quadrupole_coupling_size_MHz": 1.25, "highest_NQR_line_MHz": 0.336}, "O3": {"Vzz_1e21_V_per_m2": -1.74, "asymmetry": 0.83, "isotope": "17O", "quadrupole_coupling_size_MHz": 1.08, "highest_NQR_line_MHz": 0.293}, "O4": {"Vzz_1e21_V_per_m2": -2.25, "asymmetry": 0.78, "isotope": "17O", "quadrupole_coupling_size_MHz": 1.39, "highest_NQR_line_MHz": 0.382}, "O5": {"Vzz_1e21_V_per_m2": 1.98, "asymmetry": 0.9, "isotope": "17O", "quadrupole_coupling_size_MHz": 1.23, "highest_NQR_line_MHz": 0.33}, "O6": {"Vzz_1e21_V_per_m2": 1.99, "asymmetry": 0.69, "isotope": "17O", "quadrupole_coupling_size_MHz": 1.23, "highest_NQR_line_MHz": 0.343}, "O7": {"Vzz_1e21_V_per_m2": 1.94, "asymmetry": 0.89, "isotope": "17O", "quadrupole_coupling_size_MHz": 1.2, "highest_NQR_line_MHz": 0.324}, "O8": {"Vzz_1e21_V_per_m2": 2.04, "asymmetry": 0.78, "isotope": "17O", "quadrupole_coupling_size_MHz": 1.26, "highest_NQR_line_MHz": 0.346}, "N1": {"Vzz_1e21_V_per_m2": 1.01, "asymmetry": 0.94, "Vzz_axis": "at 82° to its shortest bond (to Ti)", "isotope": "14N", "quadrupole_coupling_size_MHz": 0.497, "highest_NQR_line_MHz": 0.489}, "N2": {"Vzz_1e21_V_per_m2": 1.35, "asymmetry": 0.57, "Vzz_axis": "at 73° to its shortest bond (to Ti)", "isotope": "14N", "quadrupole_coupling_size_MHz": 0.669, "highest_NQR_line_MHz": 0.598}, "N3": {"Vzz_1e21_V_per_m2": 1.13, "asymmetry": 0.67, "Vzz_axis": "at 28° to its shortest bond (to Ti)", "isotope": "14N", "quadrupole_coupling_size_MHz": 0.557, "highest_NQR_line_MHz": 0.512}, "N4": {"Vzz_1e21_V_per_m2": 1.02, "asymmetry": 0.52, "Vzz_axis": "at 68° to its shortest bond (to Ti)", "isotope": "14N", "quadrupole_coupling_size_MHz": 0.506, "highest_NQR_line_MHz": 0.445}, "N5": {"Vzz_1e21_V_per_m2": 1.3, "asymmetry": 0.73, "Vzz_axis": "at 56° to its shortest bond (to Ti)", "isotope": "14N", "quadrupole_coupling_size_MHz": 0.645, "highest_NQR_line_MHz": 0.602}, "N6": {"Vzz_1e21_V_per_m2": -1.15, "asymmetry": 0.87, "Vzz_axis": "at 18° to its shortest bond (to Ti)", "isotope": "14N", "quadrupole_coupling_size_MHz": 0.567, "highest_NQR_line_MHz": 0.549}, "N7": {"Vzz_1e21_V_per_m2": 1.58, "asymmetry": 0.45, "Vzz_axis": "at 84° to its shortest bond (to Ti)", "isotope": "14N", "quadrupole_coupling_size_MHz": 0.78, "highest_NQR_line_MHz": 0.674}, "N8": {"Vzz_1e21_V_per_m2": 1.27, "asymmetry": 0.43, "Vzz_axis": "at 85° to its shortest bond (to Ti)", "isotope": "14N", "quadrupole_coupling_size_MHz": 0.626, "highest_NQR_line_MHz": 0.537}, "N9": {"Vzz_1e21_V_per_m2": 1.1, "asymmetry": 0.89, "Vzz_axis": "towards a neighbouring Ti", "isotope": "14N", "quadrupole_coupling_size_MHz": 0.541, "highest_NQR_line_MHz": 0.526}, "N10": {"Vzz_1e21_V_per_m2": 1.15, "asymmetry": 0.65, "Vzz_axis": "at 64° to its shortest bond (to Ti)", "isotope": "14N", "quadrupole_coupling_size_MHz": 0.571, "highest_NQR_line_MHz": 0.521}, "N11": {"Vzz_1e21_V_per_m2": 1.02, "asymmetry": 0.74, "Vzz_axis": "at 61° to its shortest bond (to Ti)", "isotope": "14N", "quadrupole_coupling_size_MHz": 0.506, "highest_NQR_line_MHz": 0.473}, "N12": {"Vzz_1e21_V_per_m2": 1.16, "asymmetry": 0.51, "Vzz_axis": "at 84° to its shortest bond (to Ti)", "isotope": "14N", "quadrupole_coupling_size_MHz": 0.573, "highest_NQR_line_MHz": 0.502}, "N13": {"Vzz_1e21_V_per_m2": 0.98, "asymmetry": 0.7, "Vzz_axis": "at 63° to its shortest bond (to Ti)", "isotope": "14N", "quadrupole_coupling_size_MHz": 0.484, "highest_NQR_line_MHz": 0.448}, "N14": {"Vzz_1e21_V_per_m2": -1.06, "asymmetry": 0.63, "Vzz_axis": "at 40° to its shortest bond (to Ti)", "isotope": "14N", "quadrupole_coupling_size_MHz": 0.525, "highest_NQR_line_MHz": 0.476}, "N15": {"Vzz_1e21_V_per_m2": -0.81, "asymmetry": 0.94, "Vzz_axis": "at 46° to its shortest bond (to Ti)", "isotope": "14N", "quadrupole_coupling_size_MHz": 0.402, "highest_NQR_line_MHz": 0.396}, "N16": {"Vzz_1e21_V_per_m2": 1.34, "asymmetry": 0.49, "Vzz_axis": "at 73° to its shortest bond (to Ti)", "isotope": "14N", "quadrupole_coupling_size_MHz": 0.663, "highest_NQR_line_MHz": 0.579}}}, "structure": {"cell": {"a": 8.143, "b": 8.167, "c": 8.166, "alpha": 109.46, "beta": 109.45, "gamma": 109.35}, "sites": [["Ti", "1a", 0, 0, 0], ["Ti", "1a", 0.001, 0.4998, 0.4961], ["Ti", "1a", 0.048, 0.7117, 0.2386], ["Ti", "1a", 0.2145, 0.1704, 0.4411], ["Ti", "1a", 0.247, 0.4671, 0.2064], ["Ti", "1a", 0.2653, 0.9624, 0.6966], ["Ti", "1a", 0.2925, 0.755, 0.9482], ["Ti", "1a", 0.4672, 0.213, 0.1641], ["Ti", "1a", 0.4951, 0.9155, 0.3978], ["Ti", "1a", 0.518, 0.4263, 0.908], ["Ti", "1a", 0.5379, 0.7128, 0.7372], ["Ti", "1a", 0.703, 0.6738, 0.4447], ["Ti", "1a", 0.7501, 0.4589, 0.693], ["Ti", "1a", 0.7615, 0.9735, 0.2088], ["Ti", "1a", 0.7942, 0.2571, 0.9586], ["Ti", "1a", 0.9645, 0.2121, 0.6533], ["O", "1a", 0.0272, 0.2319, 0.9224], ["O", "1a", 0.1963, 0.9477, 0.919], ["O", "1a", 0.2053, 0.1918, 0.707], ["O", "1a", 0.492, 0.4788, 0.1592], ["O", "1a", 0.5131, 0.6846, 0.974], ["O", "1a", 0.7064, 0.1903, 0.6588], ["O", "1a", 0.8062, 0.7369, 0.7381], ["O", "1a", 0.9804, 0.7376, 0.4674], ["N", "1a", 0.0168, 0.4505, 0.2372], ["N", "1a", 0.0266, 0.5005, 0.7491], ["N", "1a", 0.2423, 0.6868, 0.1499], ["N", "1a", 0.2613, 0.2333, 0.2421], ["N", "1a", 0.2954, 0.7329, 0.6941], ["N", "1a", 0.3052, 0.9738, 0.4783], ["N", "1a", 0.4782, 0.6904, 0.4713], ["N", "1a", 0.4784, 0.4249, 0.6537], ["N", "1a", 0.5236, 0.1883, 0.9326], ["N", "1a", 0.5229, 0.0093, 0.2044], ["N", "1a", 0.7117, 0.4166, 0.4244], ["N", "1a", 0.7441, 0.9988, 0.9598], ["N", "1a", 0.7644, 0.9231, 0.436], ["N", "1a", 0.7902, 0.5117, 0.9731], ["N", "1a", 0.977, 0.9102, 0.1852], ["N", "1a", 0.987, 0.2363, 0.4241]], "relaxed_in": "r²SCAN", "starting_structure": "a calculated one from the Materials Project"}, "ground_state": {"method": "r²SCAN", "program": "dft", "energy_above_hull_meV_per_atom": 65, "magnetic_order": "none"}, "notes_on_the_results": {"notes": ["By Löwdin's projections, N16's p orbital along the axis of Vzz holds 1.38 electrons, and the two across it 1.41 each on average; N2's p orbital along the axis of Vzz holds 1.37 electrons, and the two across it 1.42 each on average; N7's p orbital along the axis of Vzz holds 1.38 electrons, and the two across it 1.42 each on average. These counts move charge from anions to cations, so they compare only between sites with like neighbours, and to about 0.03 electron. In our tests an imbalance of under 0.2 electron followed the gradient poorly.", "Where the asymmetry is near 1, Vzz's sign and axis say little.", "The remaining notes are on the crystal's structure and ground state.", "Another structure of this formula, one from the Materials Project in space group P1 too but with its atoms arranged differently, lies 6 meV per atom below the crystal."]}, "run_times": {"this_property": ["r²SCAN single point with electric field gradients (40 atoms, 96 k-points): 31 s on 16 vCPUs (AMD EPYC).", "r²SCAN single point (40 atoms, 96 k-points): 2.1 min on 16 vCPUs (Intel Xeon).", "Together these used 42 vCPU-minutes."]}}